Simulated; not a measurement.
{"material": "Fd-3m TiW(110) [bcc (110)] on P-62m Pd₂Si(10-10)", "family": "joints between two conductors", "design": {"substrate": "Pd2Si", "film": "TiW", "fit": 1}, "method": "One abrupt interface between two stoichiometric slabs in vacuum, at 0 K, with the film strained to the substrate. Indices are on the axes of each space group's standard setting. Each crystal was relaxed beforehand in r²SCAN+rVV10 in VASP. The learned potential PET-MAD ranked its faces and endings, and with D3 chose the arrangement, and but for magnetic metals and some other magnets set the film's thinning and inner displacements and each slab's far face, which DFT holds as they are. r²SCAN+rVV10 in our DFT code (PAW, 480 eV, dipole correction) relaxed up to 6 Å on each side of the interface, and the same atoms of each slab alone, for up to three pairs of endings. The values are those of the pair with the highest work of separation less the cost of its two cuts, which is the potential's less what the bare slabs gain in DFT. That pair's bare substrate is then looked up in a table, made once beforehand, of the slabs that this library's calculations relaxed for the same cut of that face. The lowest in the same cell and on the same k-mesh is taken, unless one on another mesh, or in a smaller cell that tiles this one, is clearly lower. Any with more paired anions is passed over. The table's slab is run as it stands, in this cell and on this k-mesh, and here it's 0.28 J/m² lower than the search's own. So the work of separation, the substrate's bare levels and the contact potential are that slab's. The bare film is the search's own, and may not be its lowest.", "check_against_measurements": {"summary": "The works were compared with published values for 30 pairs. The 6 pairs of solid elements, whose values rest on estimated surface energies, were 0.27 J/m² off (root mean square), but the 24 of a metal on a carbide, nitride or boride, mostly measured as liquid drops and then raised by 28% (the median by which the solid metals' calculated surface energies exceed their liquids' measured surface tensions), were 1.3 J/m² too high on average, and their differences hardly beat predicting none (1.15 against 1.26 J/m²). The work functions of 41 faces, nearly all of elements, were 0.31 eV off, and 0.11 eV too low on average. Works between other compounds, and the distance, are unchecked. About a fifth of the library was added after this comparison: most of its magnets, ordered alloys and semimetals, every crystal of over 24 atoms, and those with Pr, Nd or a noble gas.", "properties": {"work of separation": {"bar": "missed, with an error in a change of 1.18 J/m², against a bar of 0.45 and 1.44 for predicting no change", "least_change_taken_as_resolved": "1.45 J/m²"}, "contact potential": {"bar": "missed, with an error in a change of 0.41 eV, against a bar of 0.30 and 0.82 for predicting no change", "least_change_taken_as_resolved": "0.45 eV"}}}, "warnings": ["TiW is a small ordered cell, which stands for a crystal whose mixed atoms are usually disordered.", "Nothing tests how far the two crystals would react in time, or whether this interface could be grown. Other faces, endings or oxygen contents can give very different values."], "caution": "Some of these results are doubtful; see the notes after them.", "substrate": {"formula": "Pd2Si", "space_group": "P-62m", "lattice_lengths_A": [6.466, 6.466, 3.492], "face": "(10-10)", "cells_in_the_ending": 1, "outer_planes_before_relaxing": "Pd, Si at 0.4 Å, Pd at 0.7 Å, Pd at 1.9 Å", "on_the_relaxed_bare_face": "each element's outermost atom lies at a depth of 0.0 Å for Pd and 0.3 Å for Si", "bare_work_function_eV": 4.8}, "film": {"formula": "TiW", "space_group": "Fd-3m", "lattice_lengths_A": [6.341, 6.341, 6.341], "face": "(110)", "cells_in_the_ending": 1, "outer_planes_before_relaxing": "Ti₂W₂, Ti₂W₂ at 2.2 Å", "on_the_relaxed_bare_face": "each element's outermost atom lies at a depth of 0.0 Å for Ti and 0.2 Å for W", "note": "The lattice lengths are the unstrained crystal's, and the bare levels the strained film's.", "bare_work_function_eV": 4.54}, "fit": "3 cells of TiW(110) on 4 of Pd₂Si(10-10), with [001] along [1-210], in 90.3 Å² and 180 atoms; the film is strained by +3.8% and +2.0% in the plane and −3.2% along its normal", "values": {"work_of_separation_J_per_m2": 3.97, "shortest_distance_across_A": 2.43, "contact_potential_eV": -0.26}, "standard_errors": {"shortest_distance_across_A": 0.02, "contact_potential_eV": 0.02}, "definitions": {"work_of_separation_J_per_m2": "The energy to part the interface into two relaxed slabs, with the film still strained.", "shortest_distance_across_A": "The shortest distance between an atom of the substrate and one of the film.", "contact_potential_eV": "The film's work function less the substrate's, on the bare faces that join.", "standard_errors": "Rough allowances for tied endings or joined cells, a field in a slab, charge in r²SCAN's bands or a semimetal's gap on the k-mesh. They aren't statistical, and leave out the method's own error."}, "search": ["the learned potential PET-MAD, with D3's dispersion, relaxed 30 placings of 3 pairs of endings, and has a work of separation of 4.58 J/m² for this one, against its own bare slabs", "Pd₂Si ends, before relaxing and in one cell of its face, in Pd, Si at 0.4 Å, Pd at 0.7 Å, Pd at 1.9 Å", "TiW ends, before relaxing and in one cell of its face, in Ti₂W₂, Ti₂W₂ at 2.2 Å", "TiW's indices are on its ordered cell's axes, and its (110) is the (110) face of its parent bcc"], "other_endings": ["with Pd₂Si ending in Pd, Si at 0.3 Å, Pd at 0.7 Å, Pd₂Si at 2.2 Å, the search's own cells rank 0.15 J/m² behind in the same DFT, and that pair was taken no further", "with Pd₂Si ending in Pd₂Si, Pd at 1.5 Å, Si at 1.9 Å, Pd at 2.2 Å, the search's own cells rank 0.34 J/m² behind in the same DFT, and that pair was taken no further", "another pair of endings ties with the first, in this ranking or in the potential's alone, so its values could have come first"], "bonding": "shortest distance across 2.43 Å (Ti–Pd, the film's atom first); contacts within 1.17 times their covalent radii and 0.7 Å of both atoms' shortest: Ti–Pd 13.3 per nm² at 2.43–3.12 Å, Ti–Si 8.9 per nm² at 2.50–3.13 Å, W–Si 6.6 per nm² at 2.53–3.04 Å, W–Pd 13.3 per nm² at 2.60–3.14 Å", "structure": {"cell_A": [[0.0, 6.466, 0.0], [-13.967, 0.0, 0.0], [0.0, 0.0, 43.2]], "symbols": "Pd Pd Si Pd Si Pd Pd Si Pd Pd Pd Si Pd Si Pd Pd Si Pd Pd Pd Si Pd Si Pd Pd Si Pd Pd Pd Si Pd Si Pd Pd Si Pd Pd Pd Si Pd Si Pd Pd Si Pd Pd Pd Si Pd Si Pd Pd Si Pd Pd Pd Si Pd Si Pd Pd Si Pd Pd Pd Si Pd Si Pd Pd Si Pd Pd Pd Si Pd Si Pd Pd Si Pd Pd Pd Si Pd Si Pd Pd Si Pd Pd Pd Si Pd Si Pd Pd Si Pd Pd Pd Si Pd Si Pd Pd Si Pd Ti Ti W W Ti Ti W W Ti Ti W W Ti Ti W W Ti Ti W W Ti Ti W W Ti Ti W W Ti Ti W W Ti Ti W W Ti Ti W W Ti Ti W W Ti Ti W W Ti Ti W W Ti Ti W W Ti Ti W W Ti Ti W W Ti Ti W W Ti Ti W W", "substrate_atoms": 108, "positions_from_the_learned_potential_A": [[-10.47, 5.9, 7.92], [-8.73, 1.71, 7.6], [-10.47, 3.35, 7.66], [-8.73, 4.13, 9.1], [-8.73, 0.09, 9.43], [-10.48, 2.02, 9.85], [-10.48, 5.16, 11.03], [-8.73, 3.24, 11.35], [-8.73, 0.84, 11.7], [-10.48, 2.54, 13.19], [-8.73, 4.75, 13.19], [-10.48, 0.0, 13.19], [-8.73, 0.86, 14.68], [-8.73, 3.23, 15.06], [-10.48, 5.19, 15.4], [-10.48, 1.96, 16.59], [-8.73, 6.47, 16.93], [-8.73, 4.09, 17.31], [-10.5, 5.76, 18.83], [-8.65, 1.54, 18.75], [-10.49, 3.21, 18.79], [-8.81, 4.01, 20.33], [-8.61, 6.38, 20.55], [-10.35, 1.67, 20.86], [-10.43, 5.55, 22.22], [-9.36, 3.01, 22.6], [-8.22, 0.73, 22.74], [-6.98, 5.9, 7.92], [-5.24, 1.71, 7.6], [-6.98, 3.35, 7.66], [-5.24, 4.13, 9.1], [-5.24, 0.09, 9.43], [-6.98, 2.02, 9.85], [-6.98, 5.16, 11.03], [-5.23, 3.24, 11.35], [-5.24, 0.84, 11.7], [-6.98, 2.54, 13.19], [-5.24, 4.75, 13.19], [-6.98, 0.0, 13.19], [-5.24, 0.86, 14.68], [-5.24, 3.23, 15.06], [-6.98, 5.19, 15.4], [-6.98, 1.96, 16.59], [-5.24, 6.47, 16.93], [-5.24, 4.09, 17.31], [-6.98, 5.75, 18.78], [-5.23, 1.6, 18.65], [-6.97, 3.29, 18.85], [-5.25, 4.23, 20.46], [-5.22, 0.09, 20.42], [-6.76, 1.93, 20.92], [-7.34, 4.41, 22.61], [-5.27, 2.91, 22.67], [-5.25, 6.3, 22.7], [-3.49, 5.9, 7.92], [-1.75, 1.71, 7.6], [-3.49, 3.35, 7.66], [-1.75, 4.13, 9.1], [-1.74, 0.09, 9.43], [-3.49, 2.02, 9.85], [-3.49, 5.16, 11.03], [-1.74, 3.24, 11.35], [-1.75, 0.84, 11.7], [-3.49, 2.54, 13.19], [-1.75, 4.75, 13.19], [-3.49, 0.0, 13.19], [-1.75, 0.86, 14.68], [-1.75, 3.23, 15.06], [-3.49, 5.19, 15.4], [-3.49, 1.96, 16.59], [-1.75, 6.47, 16.93], [-1.75, 4.09, 17.31], [-3.5, 5.74, 18.78], [-1.83, 1.54, 18.75], [-3.51, 3.3, 18.86], [-1.68, 4.01, 20.33], [-1.84, 6.38, 20.53], [-3.73, 1.96, 20.95], [-3.18, 4.39, 22.61], [-1.18, 2.99, 22.59], [-2.28, 0.68, 22.73], [-13.97, 5.9, 7.92], [-12.22, 1.71, 7.6], [-13.97, 3.35, 7.66], [-12.22, 4.13, 9.1], [-12.22, 0.09, 9.43], [-0.0, 2.02, 9.85], [-13.97, 5.16, 11.03], [-12.22, 3.24, 11.35], [-12.22, 0.84, 11.7], [0.0, 2.54, 13.19], [-12.22, 4.75, 13.19], [0.0, 0.0, 13.19], [-12.22, 0.86, 14.68], [-12.22, 3.23, 15.06], [0.0, 5.19, 15.4], [0.0, 1.96, 16.59], [-12.22, 6.47, 16.93], [-12.22, 4.09, 17.31], [-13.95, 5.76, 18.83], [-12.22, 1.52, 18.78], [-13.96, 3.21, 18.8], [-12.22, 3.98, 20.43], [-12.22, 6.44, 20.69], [-0.12, 1.68, 20.86], [-0.04, 5.54, 22.21], [-12.22, 3.98, 22.87], [-12.23, 1.41, 22.81], [-0.62, 5.93, 35.6], [-2.94, 4.25, 35.6], [-2.94, 1.06, 35.45], [-0.62, 2.64, 35.45], [-2.95, 2.65, 33.41], [-0.62, 1.06, 33.4], [-0.62, 4.28, 33.45], [-2.95, 5.9, 33.45], [-0.62, 5.9, 31.24], [-2.95, 4.29, 31.24], [-2.95, 1.04, 31.24], [-0.62, 2.67, 31.24], [-2.94, 2.67, 29.07], [-0.62, 1.05, 29.05], [-0.63, 4.28, 29.06], [-2.95, 5.91, 29.09], [-0.64, 5.9, 26.84], [-2.94, 4.28, 26.9], [-2.95, 1.08, 26.88], [-0.63, 2.67, 26.84], [-2.96, 2.65, 24.65], [-0.53, 1.03, 24.56], [-0.63, 4.3, 24.7], [-2.99, 5.89, 24.87], [-5.27, 5.93, 35.6], [-7.6, 4.25, 35.6], [-7.6, 1.06, 35.45], [-5.28, 2.64, 35.45], [-7.61, 2.65, 33.41], [-5.28, 1.06, 33.4], [-5.28, 4.28, 33.45], [-7.6, 5.9, 33.45], [-5.28, 5.9, 31.24], [-7.6, 4.29, 31.24], [-7.6, 1.04, 31.24], [-5.28, 2.67, 31.24], [-7.62, 2.67, 29.07], [-5.28, 1.06, 29.08], [-5.28, 4.28, 29.09], [-7.61, 5.91, 29.09], [-5.28, 5.91, 26.92], [-7.62, 4.28, 26.91], [-7.62, 1.08, 26.89], [-5.28, 2.7, 26.9], [-7.6, 2.68, 24.67], [-5.29, 1.13, 24.79], [-5.28, 4.33, 24.77], [-7.57, 5.89, 24.88], [-9.93, 5.93, 35.6], [-12.26, 4.25, 35.6], [-12.25, 1.06, 35.45], [-9.93, 2.64, 35.45], [-12.26, 2.65, 33.41], [-9.93, 1.06, 33.4], [-9.93, 4.28, 33.45], [-12.26, 5.9, 33.45], [-9.93, 5.9, 31.24], [-12.26, 4.29, 31.24], [-12.26, 1.04, 31.24], [-9.93, 2.67, 31.24], [-12.27, 2.66, 29.07], [-9.94, 1.05, 29.06], [-9.94, 4.28, 29.07], [-12.26, 5.9, 29.07], [-9.92, 5.9, 26.86], [-12.27, 4.32, 26.95], [-12.27, 0.99, 26.9], [-9.93, 2.67, 26.85], [-12.26, 2.69, 24.97], [-10.01, 1.03, 24.58], [-9.92, 4.3, 24.72], [-12.26, 5.85, 24.74]], "relaxed_positions_A": [[-10.47, 5.9, 7.92], [-8.73, 1.71, 7.6], [-10.47, 3.35, 7.66], [-8.73, 4.13, 9.1], [-8.73, 0.09, 9.43], [-10.48, 2.02, 9.85], [-10.48, 5.16, 11.03], [-8.73, 3.24, 11.35], [-8.73, 0.84, 11.7], [-10.48, 2.54, 13.19], [-8.73, 4.75, 13.19], [-10.48, 0.0, 13.19], [-8.73, 0.86, 14.68], [-8.73, 3.23, 15.06], [-10.48, 5.19, 15.4], [-10.48, 1.96, 16.59], [-8.73, 6.47, 16.93], [-8.73, 4.09, 17.31], [-10.5, 5.75, 18.84], [-8.67, 1.52, 18.76], [-10.49, 3.2, 18.8], [-8.78, 4.0, 20.32], [-8.61, 6.38, 20.57], [-10.35, 1.67, 20.92], [-10.39, 5.49, 22.23], [-9.28, 3.05, 22.58], [-8.24, 0.75, 22.78], [-6.98, 5.9, 7.92], [-5.24, 1.71, 7.6], [-6.98, 3.35, 7.66], [-5.24, 4.13, 9.1], [-5.24, 0.09, 9.43], [-6.98, 2.02, 9.85], [-6.98, 5.16, 11.03], [-5.23, 3.24, 11.35], [-5.24, 0.84, 11.7], [-6.98, 2.54, 13.19], [-5.24, 4.75, 13.19], [-6.98, 0.0, 13.19], [-5.24, 0.86, 14.68], [-5.24, 3.23, 15.06], [-6.98, 5.19, 15.4], [-6.98, 1.96, 16.59], [-5.24, 6.47, 16.93], [-5.24, 4.09, 17.31], [-6.98, 5.75, 18.79], [-5.24, 1.57, 18.66], [-6.97, 3.27, 18.83], [-5.24, 4.19, 20.43], [-5.24, 0.05, 20.43], [-6.75, 1.9, 20.94], [-7.3, 4.48, 22.6], [-5.26, 2.95, 22.64], [-5.24, 6.38, 22.74], [-3.49, 5.9, 7.92], [-1.75, 1.71, 7.6], [-3.49, 3.35, 7.66], [-1.75, 4.13, 9.1], [-1.74, 0.09, 9.43], [-3.49, 2.02, 9.85], [-3.49, 5.16, 11.03], [-1.74, 3.24, 11.35], [-1.75, 0.84, 11.7], [-3.49, 2.54, 13.19], [-1.75, 4.75, 13.19], [-3.49, 0.0, 13.19], [-1.75, 0.86, 14.68], [-1.75, 3.23, 15.06], [-3.49, 5.19, 15.4], [-3.49, 1.96, 16.59], [-1.75, 6.47, 16.93], [-1.75, 4.09, 17.31], [-3.5, 5.74, 18.79], [-1.81, 1.52, 18.76], [-3.51, 3.27, 18.84], [-1.7, 4.0, 20.32], [-1.85, 6.37, 20.56], [-3.74, 1.91, 20.95], [-3.21, 4.46, 22.6], [-1.23, 3.03, 22.58], [-2.25, 0.72, 22.77], [-13.97, 5.9, 7.92], [-12.22, 1.71, 7.6], [-13.97, 3.35, 7.66], [-12.22, 4.13, 9.1], [-12.22, 0.09, 9.43], [-0.0, 2.02, 9.85], [-13.97, 5.16, 11.03], [-12.22, 3.24, 11.35], [-12.22, 0.84, 11.7], [0.0, 2.54, 13.19], [-12.22, 4.75, 13.19], [0.0, 0.0, 13.19], [-12.22, 0.86, 14.68], [-12.22, 3.23, 15.06], [0.0, 5.19, 15.4], [0.0, 1.96, 16.59], [-12.22, 6.47, 16.93], [-12.22, 4.09, 17.31], [-13.95, 5.75, 18.85], [-12.22, 1.51, 18.8], [-13.96, 3.2, 18.8], [-12.22, 3.98, 20.44], [-12.22, 6.43, 20.73], [-0.13, 1.67, 20.91], [-0.08, 5.48, 22.23], [-12.22, 3.93, 22.86], [-12.23, 1.38, 22.88], [-0.61, 5.92, 35.6], [-2.94, 4.24, 35.61], [-2.94, 1.05, 35.45], [-0.62, 2.63, 35.45], [-2.95, 2.64, 33.41], [-0.62, 1.05, 33.41], [-0.62, 4.27, 33.45], [-2.94, 5.89, 33.45], [-0.62, 5.88, 31.24], [-2.95, 4.27, 31.24], [-2.95, 1.03, 31.24], [-0.62, 2.66, 31.24], [-2.93, 2.64, 29.06], [-0.62, 1.04, 29.05], [-0.62, 4.25, 29.08], [-2.94, 5.9, 29.1], [-0.64, 5.86, 26.85], [-2.94, 4.27, 26.93], [-2.94, 1.05, 26.9], [-0.63, 2.66, 26.86], [-2.93, 2.68, 24.68], [-0.49, 1.03, 24.58], [-0.64, 4.3, 24.71], [-2.99, 5.88, 24.9], [-5.27, 5.92, 35.6], [-7.6, 4.24, 35.61], [-7.59, 1.05, 35.45], [-5.27, 2.63, 35.45], [-7.6, 2.64, 33.41], [-5.27, 1.05, 33.41], [-5.27, 4.27, 33.45], [-7.6, 5.89, 33.45], [-5.27, 5.88, 31.24], [-7.6, 4.27, 31.24], [-7.6, 1.03, 31.24], [-5.27, 2.66, 31.24], [-7.61, 2.64, 29.06], [-5.27, 1.04, 29.09], [-5.27, 4.25, 29.09], [-7.6, 5.91, 29.1], [-5.27, 5.89, 26.91], [-7.6, 4.28, 26.94], [-7.61, 1.05, 26.9], [-5.27, 2.7, 26.93], [-7.61, 2.7, 24.69], [-5.28, 1.17, 24.82], [-5.27, 4.33, 24.76], [-7.55, 5.88, 24.9], [-9.93, 5.92, 35.6], [-12.25, 4.24, 35.61], [-12.25, 1.05, 35.45], [-9.93, 2.63, 35.45], [-12.26, 2.64, 33.41], [-9.93, 1.05, 33.41], [-9.93, 4.27, 33.45], [-12.26, 5.89, 33.45], [-9.93, 5.88, 31.24], [-12.26, 4.27, 31.24], [-12.26, 1.03, 31.24], [-9.93, 2.66, 31.24], [-12.26, 2.62, 29.06], [-9.93, 1.04, 29.05], [-9.92, 4.25, 29.09], [-12.26, 5.9, 29.09], [-9.9, 5.86, 26.85], [-12.25, 4.32, 26.99], [-12.26, 0.95, 26.91], [-9.91, 2.66, 26.86], [-12.26, 2.72, 25.05], [-10.04, 1.03, 24.58], [-9.9, 4.3, 24.72], [-12.25, 5.81, 24.75]], "largest_force_eV_per_A": 0.032}, "notes_on_the_results": {"warnings": ["Alone, the slab of Pd₂Si has rearranged, moving an atom of Si by 1.8 Å. Its bare levels are that slab's, and the work is measured against it.", "The method joins the film to the table's slab again only where under 0.5 J/m² of work is left, so this joined cell is the search's own, and may not be the lowest. A lower one would have a higher work, and could have another line-up and dipole.", "The comparison with measurements had each search's own bare slabs and joined cell, so it doesn't test a work that is found this way."]}, "run_times": ["structure search with the learned potential PET-MAD and D3 (180 atoms): 225 s on 16 vCPUs (AMD EPYC).", "r²SCAN+rVV10 relaxation of a slab in our DFT code, 7 runs (72 to 180 atoms): 118 to 1,806 s each on 16 vCPUs (AMD EPYC, Intel Xeon).", "r²SCAN+rVV10 single point of a slab in our DFT code, 7 runs (72 to 180 atoms): 68 to 1,037 s each on 16 vCPUs (AMD EPYC, Intel Xeon).", "r²SCAN+rVV10 single point of the table's slab in our DFT code (108 atoms): 188 s on 16 vCPUs (AMD EPYC)."]}